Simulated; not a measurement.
{"step": "Mo(CH2CHCHCH2)(CH2CHCCH2)* → Mo(CH2CHCHCH2)* + CH2CHCCH2*", "covered_by": "O*, 9 in the cell, or 8.0 a nm²", "face": "Mo(110)", "about": "Part of a network of reactions for the thermal atomic layer deposition of Mo on itself. The slab was cut from the crystal at rev-vdW-DF2's lattice (a = 3.149 Å), and is 6.7 Å thick, with its lowest 50% of atoms held. In rev-vdW-DF2's tests of this slab with Cl, CO and an adatom, a finer k-mesh than the energies' moved an energy of adsorption by up to 0.03 eV (1.5%), a wider cell (where the site was the same) by 0.02 eV (0.8%), and more held layers by 0.02 eV (0.9%), where the percentages are of those energies' mean size. ", "method": "Plane-wave PAW DFT in our DFT code. rev-vdW-DF2 made the structures and vibrations, from starts that learned potentials proposed, and r²SCAN+rVV10, optB88-vdW and RPBE are single points on those structures. optB88-vdW is close kin to rev-vdW-DF2, so their agreement shows little. RPBE has no dispersion, so it binds large fragments too weakly, to the slab and to each other. A star marks what is adsorbed. Energies are electronic, with no zero-point energy unless they say so. PET-MAD ran with D3 dispersion. The slab is Mo64, with its lowest 32 atoms held, in a cell of 1.12 nm² by 25 Å, with a dipole correction. Its k-mesh is 2×2 shifted for structures and 3×3 for energies, which are extrapolated from a Gaussian smearing of 0.2 eV. Each energy had a search for lower electronic states. rev-vdW-DF2's also tested for a magnet, and the other methods have spin only where it found one. In a bond or a structure the slab's atoms are marked (s) and the layer's (l), and z is from the slab's highest atom under the layer alone. Atoms count as bonded within 1.22 times the sum of their covalent radii plus 0.1 Å, and hollows of different stacking aren't told apart. Wavenumbers are with the slab held still, so by the reduced mass the stretch of a bond to one of its atoms is too low, by up to about half where that atom is much the lighter. The layer is held still too, so the stretch of a heavy atom's bond to one of its light atoms can be several times too low. The layer's copies are spectators, and whatever the equation names is added to them. Every structure has that same count, which stay whole on the slab but are arranged anew, and its energy is taken against the layer alone, as its own search arranged it, which needn't be the lowest way. What is added can squeeze the spectators into the rest of a small cell, which can cost more than on a wide face at this coverage. Only a metal atom that is added, bare or in a complex, may bond to spectators, and not if one of its ligands is their like. Any other bond to one counts as another species, and so as another step. Whether such a layer would form, or last at a process's temperature, isn't tested here. Each reactant and product is at its lowest found, in a cell of its own with the whole layer.", "the_layer_alone_in_rev-vdW-DF2": {"copies_by_their_bonds": {"O to 3 Mo": 9}}, "search": "The learned potential PET-MAD began 64 scans, tried tops in 112 further arrangements of the spectators, and refined the lowest. A further search put DFT's top on the clean face among the spectators. DFT tried only the lowest few paths, and a lower one may exist. Moves between sites, of the spectators too, are taken to be faster than the step.", "known_errors": ["Against 15 barriers of small molecules on Ru, Rh, Ir and NiAl, derived from measurements (three are those of functionals that match molecular beams, one of them RPBE), the mean absolute error was 0.41 eV (46% of the mean size) in rev-vdW-DF2, 0.50 (55%) in r²SCAN+rVV10, 0.35 (39%) in optB88-vdW and 0.16 (18%) in RPBE. On average rev-vdW-DF2 put the 7 from the gas 0.56 eV (77%) too low, the 5 splittings on the surface 0.29 eV (31%) too low and the 3 recombinations 0.28 eV (22%) too high. In rev-vdW-DF2, 29 differences between them of over 0.2 eV (0.87 on average) were 58% off, and 86% had the right sign. So rev-vdW-DF2 missed our pass mark (0.2 eV and 25%, with differences under 50% off and 85% right in sign). RPBE met it. Trends between faces are barely tested. No measured case had a halogen, a precursor or a large ligand, or was on Mo or a silicide.", "In all 26 whole reactions that were checked against tabulated enthalpies (of metal halides, carbonyls and RuO₄), all four methods put the way from the gaseous precursor to the film too far uphill, by a mean 1.6 to 1.9 eV a molecule (47% to 57% of the mean size). Their spread doesn't show this error, and how it's shared among the steps is unknown.", "That check is of clean faces. Among spectators only two values were checked, water's binding among O on Ru and CO's barrier to burning among O on Rh (with 0.44 of a layer, against the measured 0.5), and the mean absolute error was 0.18 eV (20% of the mean size) in rev-vdW-DF2, 0.33 (37%) in r²SCAN+rVV10, 0.18 (21%) in optB88-vdW and 0.27 (30%) in RPBE. These are too few for a pass.", "A lower arrangement may exist. A fragment that is no step's reactant has seldom had such a start.", "Of 161 random states and tops on covered faces, a search twice as long from another seed found one lower by over 0.1 eV for 29 (18%), by 1.12 eV at most, and only a higher one for 25. It found one for 1 of the 2 that had none.", "In 14 random cases with no spin in the narrower cells, VASP's r²SCAN+rVV10 gave the saddles' heights over their two ends within 0.008 eV of this program's on average (1.0% of their mean size), and 0.04 eV at worst."], "outcome": "The top is a saddle that was converged on DFT's forces, with a negative curvature along its mode. DFT relaxations from its two sides gave the structures before and after it. Those could stop at 0.05 eV/Å, so either may be a shelf and no true minimum. It's the highest point of a path of several stages, not all of which DFT followed.", "top_above_the_reactants_eV": {"covered": {"rev-vdW-DF2": 1.25, "r²SCAN+rVV10": 1.36, "optB88-vdW": 1.05, "RPBE": 1.04, "range": "0.32 eV, 27% of their mean size (0.31 eV without RPBE)"}, "clean": {"rev-vdW-DF2": 0.72, "r²SCAN+rVV10": 0.86, "optB88-vdW": 0.63, "RPBE": 0.67}}, "top_above_the_products_eV": {"covered": {"rev-vdW-DF2": 1.21, "r²SCAN+rVV10": 1.3, "optB88-vdW": 1.14, "RPBE": 1.28, "range": "0.16 eV, 13% of their mean size (0.16 eV without RPBE)"}, "clean": {"rev-vdW-DF2": 1.09, "r²SCAN+rVV10": 1.25, "optB88-vdW": 0.98, "RPBE": 1.15}}, "reaction_energy_eV": {"covered": {"rev-vdW-DF2": 0.04, "r²SCAN+rVV10": 0.06, "optB88-vdW": -0.09, "RPBE": -0.25, "range": "0.31 eV, 282% of their mean size (0.15 eV without RPBE)", "signs": "differ"}, "clean": {"rev-vdW-DF2": -0.36, "r²SCAN+rVV10": -0.39, "optB88-vdW": -0.34, "RPBE": -0.48}}, "rise_of_the_top_from_the_clean_face_eV": {"rev-vdW-DF2": 2.66, "r²SCAN+rVV10": 2.77, "optB88-vdW": 2.54, "RPBE": 2.53, "range": "0.24 eV, 9% of their mean size (0.23 eV without RPBE)", "signs": "agree"}, "rates": {"about": "By transition-state theory, at kT/h over the highest in free energy of the top and the two sides, with no tunnelling, diffusion or count of equivalent paths. Where two fragments meet, a constant is per site, and is to be multiplied by both coverages. The adsorbate's atoms vibrate harmonically on a rigid slab, with imaginary modes and those under 50 cm⁻¹ raised to that, which understates the entropy of what is loosely bound. They leave out the layer's own vibrations and the entropy of its arrangements.", "°C": [200, 300, 400], "forward": {"rev-vdW-DF2_zero_point_change_to_the_top_eV": 0.03, "rev-vdW-DF2_prefactor_over_the_top_at_300_°C_per_s": "1.6e+13", "log10_rate_constant_per_s": {"rev-vdW-DF2": [-0.5, 1.9, 3.6], "r²SCAN+rVV10": [-1.7, 0.9, 2.8], "optB88-vdW": [1.6, 3.7, 5.1], "RPBE": [1.8, 3.8, 5.2], "range": [3.5, 2.9, 2.4], "range_without_RPBE": [3.3, 2.8, 2.3]}}, "backward": {"rev-vdW-DF2_zero_point_change_to_the_top_eV": 0.0, "rev-vdW-DF2_prefactor_over_the_top_at_300_°C_per_s": "1.8e+12", "log10_rate_constant_per_s": {"rev-vdW-DF2": [-0.6, 1.6, 3.2], "r²SCAN+rVV10": [-1.6, 0.8, 2.5], "optB88-vdW": [0.2, 2.3, 3.8], "RPBE": [-1.4, 1.0, 2.7], "range": [1.8, 1.5, 1.3], "range_without_RPBE": [1.8, 1.5, 1.3]}}}, "in_rev-vdW-DF2": {"apart": {"Mo(CH2CHCHCH2)(CH2CHCCH2)*": "Mo to 4 Mo; C to 3 Mo; C to 1 Mo (×2); C to 2 Mo (×2); H to 1 Mo", "Mo(CH2CHCHCH2)*": "Mo to 4 Mo; Mo to a spectator's O", "CH2CHCCH2*": "C to 3 Mo; H to 1 Mo; C to 2 Mo (×2); C to 1 Mo"}, "along_the_path": {"before": {"eV_against_the_top_on_the_structures_mesh": -0.14, "parting_Mo1–C16_Å": 2.47, "bonded": "Mo to 4 Mo; C to 3 Mo; C to 2 Mo (×3); Mo to a spectator's O"}, "top": {"eV_against_the_top_on_the_structures_mesh": 0.0, "parting_Mo1–C16_Å": 3.16, "bonded": "Mo to 4 Mo; C to 2 Mo (×3); C to 1 Mo; Mo to a spectator's O"}, "after": {"eV_against_the_top_on_the_structures_mesh": -0.13, "parting_Mo1–C16_Å": 3.76, "bonded": "Mo to 3 Mo; C to 2 Mo (×3); C to 1 Mo; Mo to a spectator's O"}}, "at_the_top": {"bonds_to_the_slab_Å": {"Mo1–Mo(s)": [2.44, 2.69, 3.13, 3.41], "C12–Mo(s)": [2.33, 2.66], "C15–Mo(s)": [2.15, 2.2], "C16–Mo(s)": [2.56], "C18–Mo(s)": [2.25, 2.66]}, "own_bonds_Å": {"Mo1–C2": 2.25, "Mo1–C5": 2.3, "C2–C5": 1.41, "Mo1–C7": 2.31, "C5–C7": 1.42, "Mo1–C9": 2.26, "C7–C9": 1.42, "C12–C15": 1.46, "C15–C16": 1.41, "C16–C18": 1.46}, "bader_charge_e": -0.56, "bader_charges_e": {"Mo1": 0.8, "C2": -0.21, "C5": -0.11, "C7": -0.12, "C9": -0.24, "C12": -0.32, "C15": -0.38, "C16": -0.14, "C18": -0.3}, "work_function_eV": {"the_layer_alone": 5.43, "with_it": 4.56}, "wavenumbers_cm-1": "19i 73 77 112 127 146 172 222 245 253 262 327 342 360 378 400 418 448 515 569 591 651 658 667 690 798 823 866 892 898 906 910 959 972 1001 1030 1053 1083 1110 1164 1182 1225 1363 1373 1382 1406 1420 1452 1463 2777 2910 2928 2976 2987 3004 3034 3064 3072 3088 3110", "to_the_nearest_spectators_Å": ["Mo1–O(l) 2.22", "H20–O(l) 2.24", "H6–O(l) 2.54"], "structure_Å": "Mo1 0.00 0.00 1.82; C2 0.32 1.08 3.77; H3 -0.38 0.51 4.39; H4 0.22 2.16 3.82; C5 1.58 0.53 3.42; H6 2.42 1.19 3.19; C7 1.73 -0.85 3.10; H8 2.70 -1.16 2.71; C9 0.65 -1.77 3.07; H10 -0.14 -1.72 3.83; H11 0.88 -2.79 2.75; C12 -2.60 -2.99 1.85; H13 -3.15 -3.93 2.02; H14 -1.80 -2.89 2.60; C15 -3.45 -1.83 1.60; C16 -3.10 -0.54 2.07; H17 -2.23 -0.45 2.76; C18 -3.95 0.64 1.95; H19 -3.60 1.51 2.52; H20 -5.01 0.44 2.19; Mo(s) 0.46 -1.75 -0.17; Mo(s) -0.27 0.88 -0.45; Mo(s) 2.32 0.84 -0.11; Mo(s) -2.14 -1.81 -0.11; Mo(s) -1.35 -4.30 -0.09; Mo(s) -4.91 -1.92 -0.04; Mo(s) -3.02 0.82 -0.09; Mo(s) -5.71 0.70 -0.04; O(l) -1.37 1.59 1.11; O(l) -6.34 -0.96 1.07; O(l) 3.78 1.63 1.09"}}, "notes": ["Mo(CH2CHCHCH2)(CH2CHCCH2)* is bound differently on the clean face (Mo to 4 Mo; C to 1 Mo (×3); C to 2 Mo (×3); C to 3 Mo (×2); H to 1 Mo), so the two faces' values are of unlike states.", "Mo(CH2CHCHCH2)* is bound differently on the clean face (Mo to 4 Mo; C to 1 Mo (×2); C to 3 Mo (×2); H to 1 Mo (×2)), so the two faces' values are of unlike states.", "The two faces' tops are bound in unlike ways, so their difference includes a change of path."], "run_times": ["a search for a fragment's layers with the learned potential PET-MAD (89 atoms): 1,288 s on 16 vCPUs (AMD EPYC).", "anneals by molecular dynamics, and relaxations with a learned potential, and not DFT (73 atoms): 126 s on one shared H100.", "relaxations with a learned potential, and not DFT (73 atoms): 1 s on one shared H100.", "rev-vdW-DF2 relaxation of a slab in our DFT code, 5 runs (73 atoms): 36 to 91 s each on 16 vCPUs (AMD EPYC, Intel Xeon).", "rev-vdW-DF2 single point on a slab in our DFT code, with a search for lower electronic states, 4 runs (73 to 93 atoms): 22 to 1,091 s each on 16 vCPUs (AMD EPYC, Intel Xeon).", "a search for a fragment's poses with the learned potential PET-MAD (84 atoms): 740 s on 16 vCPUs (AMD EPYC).", "a search for a step's saddles with the learned potential PET-MAD, 3 runs (84 to 93 atoms): 1,205 to 4,011 s each on 16 vCPUs (AMD EPYC, Intel Xeon).", "a search for a fragment's poses among spectators with the learned potential PET-MAD (93 atoms): 454 s on 16 vCPUs (AMD EPYC).", "rev-vdW-DF2 search for a saddle and its ends in our DFT code, with the learned potential PET-MAD choosing the steps (93 atoms): 738 s on 16 vCPUs (Intel Xeon).", "r²SCAN+rVV10 single point on a slab in our DFT code, with a search for lower electronic states, 2 runs (73 to 93 atoms): 98 to 362 s each on 16 vCPUs (AMD EPYC, Intel Xeon).", "optB88-vdW single point on a slab in our DFT code, with a search for lower electronic states, 2 runs (73 to 93 atoms): 59 to 126 s each on 16 vCPUs (AMD EPYC).", "RPBE single point on a slab in our DFT code, with a search for lower electronic states, 2 runs (73 to 93 atoms): 39 to 54 s each on 16 vCPUs (AMD EPYC).", "rev-vdW-DF2 force constants of an adsorbate by finite differences in our DFT code, 4 runs (93 atoms): 452 to 1,031 s each on 16 vCPUs (AMD EPYC, Intel Xeon)."]}